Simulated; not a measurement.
{"series": "Permittivity and gap: rutile TiO₂ with 1 Ge for Ti in 8 formula units, as a (001) film under biaxial strain", "what_changes": "the strain", "about": "These values are gathered from the members' own records, and the series may have further members that aren't given here. A pair of members is compared in the methods that have both. The methods disagree on it if two put it in opposite orders, each by more than any stated margin, and it's otherwise too close to tell if one is within that margin. Signs are counted likewise. A percentage is null where the mean size is within the margin. Agreement between methods doesn't show that they're right.", "quantities": [{"quantity": "1000 over the static permittivity normal to the film", "methods_and_checks": ["DFT in VASP at 0 K, in small ordered cells, from structures that the learned potential PET-MAD proposed. Each functional has its own relaxations. A ferroelectric cell's permittivity is that of one frozen domain. So a dopant or strain that makes it more polar can lower it here, and yet raise it at room temperature, by bringing the Curie point nearer. No such permittivity has a check against measurements. Of the checks against measurements that bear on such cells, r²SCAN+rVV10 passed 1 and missed 4, as the members' records say. It missed the check of changes with doping and alloying. A doped cell is one arrangement in one shape of cell, either of which can decide the sign of a change. Undoped rutile TiO₂ is much too soft here. Its permittivity in r²SCAN+rVV10 is about 270 along a and 440 along c, against a measured 90 and 167 at room temperature, and 115 and 251 at 4 K (Samara and Peercy). So it probably turns polar too readily with strain or dopants. In PBEsol even the stress-free crystal distorts, by its vibration at (½, ½, ¼), which the real one doesn't."], "agreement": {"margin": 0.3, "all methods": {"on_each_pair's_order": {"agree": 3, "disagree": 0}}}}, {"quantity": "1000 over the mean static permittivity", "methods_and_checks": ["DFT in VASP at 0 K, in small ordered cells, from structures that the learned potential PET-MAD proposed. Each functional has its own relaxations. A ferroelectric cell's permittivity is that of one frozen domain. So a dopant or strain that makes it more polar can lower it here, and yet raise it at room temperature, by bringing the Curie point nearer. No such permittivity has a check against measurements. Of the checks against measurements that bear on such cells, r²SCAN+rVV10 passed 1 and missed 4, as the members' records say. It missed the check of changes with doping and alloying. A doped cell is one arrangement in one shape of cell, either of which can decide the sign of a change. Undoped rutile TiO₂ is much too soft here. Its permittivity in r²SCAN+rVV10 is about 270 along a and 440 along c, against a measured 90 and 167 at room temperature, and 115 and 251 at 4 K (Samara and Peercy). So it probably turns polar too readily with strain or dopants. In PBEsol even the stress-free crystal distorts, by its vibration at (½, ½, ¼), which the real one doesn't."], "agreement": {"margin": 0.3, "all methods": {"on_each_pair's_order": {"agree": 2, "disagree": 0, "too_close_to_tell": 1}}}}, {"quantity": "the permittivity between fields of ±1 MV/cm normal to the film", "methods_and_checks": ["DFT in VASP at 0 K, in small ordered cells, from structures that the learned potential PET-MAD proposed. Each functional has its own relaxations. Of the checks against measurements that bear on such cells, r²SCAN+rVV10 passed none and missed 1, as the members' records say. A doped cell is one arrangement in one shape of cell, either of which can decide the sign of a change."], "agreement": {"margin": 4.9, "all methods": {"on_each_pair's_order": {"agree": 3, "disagree": 0}}}}, {"quantity": "the gap, in eV", "methods_and_checks": ["DFT in VASP at 0 K, in small ordered cells, from structures that the learned potential PET-MAD proposed. Each functional has its own relaxations, but for the hybrids and any G₀W₀, which are on the r²SCAN+rVV10 structures. Of the checks against measurements that bear on such cells, HSE06 passed 1 and missed none, as the members' records say. A doped cell is one arrangement in one shape of cell, either of which can decide the sign of a change."], "agreement": {"margin": 0.02, "all methods": {"on_each_pair's_order": {"agree": 1, "disagree": 0, "too_close_to_tell": 2}}}}]}